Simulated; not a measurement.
{"formula": "C22H18O8Zn", "space_group": "C2", "property": "electric field gradients and quadrupole couplings", "method": {"name": "r²SCAN+rVV10", "program": "dft", "known_error": "In our tests on 74 crystals, 83 quadrupole couplings of various elements lay typically 10% from the measured ones, and within 25% four times in five, though small ones can be far off."}, "notes": ["The gradients are for atoms at rest. Vzz is the tensor's principal value of largest size. A coupling is the size of eQVzz/h, for the isotope's tabulated quadrupole moment Q (Stone, IAEA, INDC(NDS)-0833, 2021). A site's number counts its element's sites in the structure's order.", "Our tests had no ²H. Where water or a CH₃, NH₃ or NH₄ group turns, a measured coupling is an average, and can be far smaller.", "The remaining notes are on the crystal's structure and ground state.", "In a crystal of molecules, the gap in r²SCAN+rVV10 was typically 35 to 45% narrower than by G₀W₀ in our tests."], "caution": "Some of these results are doubtful; see the notes after them.", "structure": {"cell": {"a": 15.258, "b": 5.462, "c": 11.689, "beta": 95.84}, "sites": [["Zn", "2a", 0, -0.0092, 0], ["H", "4c", 0.0115, 0.6781, 0.72], ["H", "4c", 0.0252, 0.0353, 0.5953], ["H", "4c", 0.0597, 0.6022, 0.119], ["H", "4c", 0.1197, 0.3411, 0.5094], ["H", "4c", 0.1408, 0.7733, 0.0881], ["H", "4c", 0.1503, 0.5269, 0.3046], ["H", "4c", 0.1646, 0.1707, 0.1777], ["H", "4c", 0.2037, 0.2221, 0.9413], ["H", "4c", 0.2189, 0.8354, 0.4403], ["C", "4c", 0.0621, 0.3248, 0.8688], ["C", "4c", 0.0822, 0.6784, 0.7423], ["C", "4c", 0.0963, 0.0328, 0.6149], ["C", "4c", 0.1191, 0.5055, 0.8189], ["C", "4c", 0.1339, 0.8532, 0.6923], ["C", "4c", 0.1486, 0.2023, 0.5679], ["C", "4c", 0.2122, 0.5044, 0.8472], ["C", "4c", 0.2272, 0.8507, 0.7222], ["C", "4c", 0.221, 0.5285, 0.3277], ["C", "4c", 0.2407, 0.1997, 0.5971], ["C", "4c", 0.2354, 0.174, 0.1999], ["O", "4c", 0.0202, 0.3387, 0.1458], ["O", "4c", 0.0778, 0.7702, 0.0985], ["O", "4c", 0.0993, 0.1509, 0.9306], ["O", "4c", 0.2506, 0.3376, 0.9224]], "relaxed_in": "r²SCAN+rVV10", "starting_structure": "a measured one from the Crystallography Open Database"}, "values": {"sites": {"Zn": {"Vzz_1e21_V_per_m2": -4.09, "asymmetry": 0.48, "Vzz_axis": "along a", "isotope": "67Zn", "quadrupole_coupling_size_MHz": 12.1, "highest_NQR_line_MHz": 3.48}, "H1": {"Vzz_1e21_V_per_m2": 2.87, "asymmetry": 0.06, "isotope": "2H", "quadrupole_coupling_size_MHz": 0.198, "highest_NQR_line_MHz": 0.151}, "H2": {"Vzz_1e21_V_per_m2": 2.86, "asymmetry": 0.07, "isotope": "2H", "quadrupole_coupling_size_MHz": 0.198, "highest_NQR_line_MHz": 0.152}, "H3": {"Vzz_1e21_V_per_m2": 2.84, "asymmetry": 0.16, "isotope": "2H", "quadrupole_coupling_size_MHz": 0.196, "highest_NQR_line_MHz": 0.155}, "H4": {"Vzz_1e21_V_per_m2": 2.91, "asymmetry": 0.06, "isotope": "2H", "quadrupole_coupling_size_MHz": 0.201, "highest_NQR_line_MHz": 0.154}, "H5": {"Vzz_1e21_V_per_m2": 3.3, "asymmetry": 0.13, "isotope": "2H", "quadrupole_coupling_size_MHz": 0.228, "highest_NQR_line_MHz": 0.179}, "H6": {"Vzz_1e21_V_per_m2": 2.87, "asymmetry": 0.07, "isotope": "2H", "quadrupole_coupling_size_MHz": 0.198, "highest_NQR_line_MHz": 0.152}, "H7": {"Vzz_1e21_V_per_m2": 2.79, "asymmetry": 0.09, "isotope": "2H", "quadrupole_coupling_size_MHz": 0.193, "highest_NQR_line_MHz": 0.149}, "H8": {"Vzz_1e21_V_per_m2": 2.8, "asymmetry": 0.19, "isotope": "2H", "quadrupole_coupling_size_MHz": 0.194, "highest_NQR_line_MHz": 0.154}, "H9": {"Vzz_1e21_V_per_m2": 2.85, "asymmetry": 0.06, "isotope": "2H", "quadrupole_coupling_size_MHz": 0.197, "highest_NQR_line_MHz": 0.151}, "C1": {"Vzz_1e21_V_per_m2": 3.69, "asymmetry": 0.48}, "C2": {"Vzz_1e21_V_per_m2": 3.29, "asymmetry": 0.09}, "C3": {"Vzz_1e21_V_per_m2": 2.85, "asymmetry": 0.34}, "C4": {"Vzz_1e21_V_per_m2": -1.29, "asymmetry": 0.95}, "C5": {"Vzz_1e21_V_per_m2": 2.49, "asymmetry": 0.08}, "C6": {"Vzz_1e21_V_per_m2": 2.72, "asymmetry": 0.21}, "C7": {"Vzz_1e21_V_per_m2": -3.53, "asymmetry": 0.06}, "C8": {"Vzz_1e21_V_per_m2": 3.18, "asymmetry": 0.1}, "C9": {"Vzz_1e21_V_per_m2": 2.57, "asymmetry": 0.34}, "C10": {"Vzz_1e21_V_per_m2": 3.27, "asymmetry": 0.14}, "C11": {"Vzz_1e21_V_per_m2": 1.84, "asymmetry": 0.04}, "O1": {"Vzz_1e21_V_per_m2": -11.9, "asymmetry": 0.6, "isotope": "17O", "quadrupole_coupling_size_MHz": 7.39, "highest_NQR_line_MHz": 2.09}, "O2": {"Vzz_1e21_V_per_m2": -13.5, "asymmetry": 0.56, "isotope": "17O", "quadrupole_coupling_size_MHz": 8.33, "highest_NQR_line_MHz": 2.37}, "O3": {"Vzz_1e21_V_per_m2": 9.92, "asymmetry": 0.56, "isotope": "17O", "quadrupole_coupling_size_MHz": 6.14, "highest_NQR_line_MHz": 1.75}, "O4": {"Vzz_1e21_V_per_m2": 13.9, "asymmetry": 0.75, "isotope": "17O", "quadrupole_coupling_size_MHz": 8.63, "highest_NQR_line_MHz": 2.38}}}, "ground_state": {"method": "r²SCAN+rVV10", "program": "dft", "energy_above_hull_meV_per_atom": 152, "magnetic_order": "none"}, "notes_on_the_results": {"notes": ["Where the asymmetry is near 1, Vzz's sign and axis say little.", "The remaining notes are on the crystal's structure and ground state.", "Its volume ends 10% smaller and its cell's c ends 8% shorter than in the measured structure from which it began. The calculation leaves out thermal and zero-point expansion."]}, "run_times": {"this_property": ["r²SCAN+rVV10 single point with electric field gradients (49 atoms, 96 k-points): 30 s on 16 vCPUs (AMD EPYC)."]}}